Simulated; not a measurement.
{"formula": "HgCr5Se8", "space_group": "C2/m", "property": "relaxed structure and formation energy", "method": {"name": "r²SCAN", "program": "dft", "known_error": "On magnetic metals in our tests, it missed measured formation enthalpies by 0.08 eV per atom and volumes by 2% on average. Its competing phases and elements may have used any of our builds. Put on one zero, their energies agreed within 0.13 meV per atom in nine of ten, but about one magnetic run in fifty ended in another state."}, "notes": ["A learned potential took the relaxation's first steps, and DFT finished it. No distortion of lower symmetry was looked for, except any that an order of spins or orbitals brings, so the crystal may be unstable against one.", "The values with spin–orbit coupling rest on a further run, with no atom moved and the spins started along c. All the others leave it out.", "The hull is built from a list of measured and predicted phases of these elements, in the same method. Most of those were relaxed by a learned potential and then loosely by DFT, which in a few left the potential's cell as it was.", "In our tests the cohesive energies of 22 transition metals missed by 0.4 eV per atom on average, and a compound carries its elements' errors in proportion.", "The states at the Fermi level are averaged over about 0.1 eV.", "A label such as Cr1 counts that element's sites, in the structure's order.", "Our list of phases has no other structure of this formula, so none was compared.", "Without a U, r²SCAN can turn an insulating sulfide or selenide with moments into a metal, as r²SCAN did GaV₄S₈ in our tests, though most such metals had no gap in HSE06 either.", "r²SCAN can give a metal moments that are too large, or that the real one lacks, and can choose the wrong order.", "r²SCAN's large moments on Cr made several metals' volumes over 5% too large in our tests."], "structure": {"cell": {"a": 18.93, "b": 3.631, "c": 9.044, "beta": 104.45}, "sites": [["Hg", "2a", 0, 0, 0], ["Cr", "2d", 0, 0.5, 0.5], ["Cr", "4i", 0.157, 0, 0.476], ["Cr", "4i", 0.2046, 0, 0.839], ["Se", "4i", 0.0751, 0, 0.6557], ["Se", "4i", 0.2619, 0, 0.3432], ["Se", "4i", 0.3296, 0, 0.0062], ["Se", "4i", 0.4141, 0, 0.6754]], "relaxed_in": "r²SCAN", "before_relaxation": {"source": "a calculated one from the Alexandria database", "space_group": "C2/m", "cell": {"a": 18.952, "b": 3.632, "c": 9.05, "beta": 104.16}, "sites": [["Hg", "2a", 0, 0, 0], ["Cr", "2d", 0, 0.5, 0.5], ["Cr", "4i", 0.1563, 0, 0.4779], ["Cr", "4i", 0.2047, 0, 0.8381], ["Se", "4i", 0.0745, 0, 0.658], ["Se", "4i", 0.2615, 0, 0.3436], ["Se", "4i", 0.3293, 0, 0.0062], ["Se", "4i", 0.4134, 0, 0.6741]]}}, "values": {"formation_energy_eV_per_atom": -0.731, "energy_above_hull_meV_per_atom": 40, "cohesive_energy_eV_per_atom": 3.45, "band_gap_eV": 0.0, "states_at_fermi_level_per_eV_per_atom": 0.29, "unenhanced_sommerfeld_coefficient_mJ_per_K2_per_mol_of_atoms": 0.68, "density_g_per_cm3": 6.03, "volume_Å3_per_atom": 21.5, "magnetic_order": "ferromagnetic", "kind_of_order_is_decided_in_this_method": true, "net_moment_μB_per_formula_unit": 14.0, "formation_energy_with_spin_orbit_eV_per_atom": -0.725, "band_gap_with_spin_orbit_eV": 0.0, "states_at_fermi_level_with_spin_orbit_per_eV_per_atom": 0.28, "dimensions_of_bonding": 3, "is_polar": false, "nearest_neighbours_Å": {"Cr–Se": 2.46, "Hg–Se": 3.49}, "neighbours": {"Hg": "10 Se (4 at 3.49, 4 at 3.71 and 2 at 3.73 Å) and 2 Hg at 3.63 Å", "Cr1": "6 Se (4 at 2.51 and 2 at 2.54 Å) [CrSe₆ octahedron]", "Cr2 and Cr3": "6 Se at 2.46 to 2.66 Å [CrSe₆ octahedron, angles 84 to 97°]", "Se1": "4 Cr (3 at 2.51 and 1 at 2.59 Å) and 1 Hg at 3.73 Å", "Se2": "5 Cr (1 at 2.56, 2 at 2.63 and 2 at 2.66 Å)", "Se3 and Se4": "3 Cr at 2.46 to 2.54 Å and 2 Hg at 3.49 to 3.71 Å"}, "shortest_distances_of_other_pairs_Å": {"Cr–Cr": 3.18}, "lowest_mixture_of_other_formulas": [{"formula": "Cr2Se3", "space_group": "R-3", "share_of_atoms": 0.714, "formation_energy_eV_per_atom": -0.834, "structure_is_from": "the Materials Project"}, {"formula": "HgCr2Se4", "space_group": "Fd-3m", "share_of_atoms": 0.25, "formation_energy_eV_per_atom": -0.701, "structure_is_from": "the Materials Project"}, {"formula": "Hg", "share_of_atoms": 0.036}], "energy_above_that_mixture_meV_per_atom": 40}, "notes_on_the_results": {"notes": ["Through its 10 Se, Hg shares faces with 2 Hg and 2 Cr, edges with 6 Cr, and corners with 14 Cr. Through its 6 Se, Cr1 shares edges with 4 Hg and 6 Cr, and corners with 4 Cr (Cr–Se–Cr 132°). Through its 6 Se, Cr2 shares a face with 1 Cr, edges with 1 Hg and 6 Cr, and corners with 3 Hg and 4 Cr (Cr–Se–Cr 129 to 132°). Through its 6 Se, Cr3 shares faces with 1 Hg and 1 Cr, edges with 4 Cr, and corners with 4 Hg and 6 Cr (Cr–Se–Cr 129 to 132°).", "The formation energy is relative to solid Hg, antiferromagnetic bcc Cr and trigonal Se.", "The relaxed crystal is itself among the listed phases, one from Alexandria.", "Its Fermi level lies about 0.4 eV below a gap of about 0.3 eV, with 1 hole between them for every 14 atoms."]}, "run_times": {"relaxation_and_ground_state": ["The learned potential PET-OMat, first guess at the structure, which DFT may not use (14 atoms): 11 s on 4 vCPUs (Intel Xeon).", "r²SCAN single point, 2 runs (14 atoms): 28 s (40 k-points, spin-polarised) and 28 s (120 k-points, light settings) on 4 vCPUs (Intel Xeon).", "r²SCAN single point, 33 runs (spin-polarised): from 7 s (14 atoms, 120 k-points, light settings) to 1.9 min (56 atoms, 48 k-points, light settings) on 16 vCPUs, summing to 14 min.", "r²SCAN relaxation, 6 runs (spin-polarised): from 30 s (14 atoms, 360 k-points, 2 steps) to 65 s (28 atoms, 80 k-points, 7 steps) on 16 vCPUs, summing to 4.6 min.", "r²SCAN single point with band energies, 2 runs (14 atoms, 432 k-points, spin-polarised): 51 s (bands at 225 k-points) and 79 s (bands at 52 k-points) on 16 vCPUs.", "r²SCAN single point with density of states (14 atoms, 80 k-points, 640-point k-mesh for the density of states, spin-polarised): 30 s on 16 vCPUs (AMD EPYC).", "r²SCAN+SOC single point with density of states (14 atoms, 80 k-points, 640-point k-mesh for the density of states): 63 s on 16 vCPUs (AMD EPYC).", "Together these used 6.1 vCPU-hours."]}}